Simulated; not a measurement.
{"formula": "MgSb", "space_group": "Pnma", "property": "orbital make-up of the electronic states", "method": {"name": "r²SCAN+rVV10, with Löwdin's projections of the states", "program": "our DFT code", "known_error": "In our tests on 61 crystals, our DFT code and VASP agreed within 0.05 eV on a centre and 1 point on a share nine times in ten, but another choice of orbitals often changes a share by 10 to 60% of itself, and typically moves a centre by 0.1 eV, or by 0.3 for an early metal's d and 0.7 for a metal's p."}, "notes": ["Our DFT code projects the states on free atoms' orbitals, made orthogonal by Löwdin's method, and our own script averages over energy, so counts and shares are approximate.", "A shell's centre is the mean energy of the middle 80% of its filled states, over all its element's atoms, and its marks are the means around their 10% and 90% points. Its count includes its share of the bonds, so a formally empty shell has one too.", "Energies are from the Fermi level, and states are counted down to −17 eV. A shell may have gaps between its marks, so its centre is a mean and needn't be a level. Weight in a distant band can pull a mark far out, and the centre too.", "Densities of states are of both spins, and are converged to about 5%, except beside narrow peaks and in dips. Those at the Fermi level are averaged over about 0.1 eV, so beside a steep edge they take in its tail.", "The rest of the states lies in shells that aren't named, such as most elements' outer s, or in no orbital, as between the atoms. Most metals' empty p shells aren't projected on, so their neighbours' counts and shares take in part of that weight.", "These states are calculated without spin–orbit coupling, which would split Sb 5p."], "caution": "The crystal's structure or ground state is in some doubt; see the notes after the results.", "values": {"filled_shells": {"Sb 5s": {"electrons_per_atom": 1.8, "centre_eV": -9.26, "lower_mark_eV": -10.6, "upper_mark_eV": -5.3}, "Sb 5p": {"electrons_per_atom": 4.3, "centre_eV": -2.51, "lower_mark_eV": -5.0, "upper_mark_eV": -0.8}}, "states_at_the_fermi_level_per_eV_per_atom": 0.19, "mean_states_per_eV_per_atom_in_ranges_from_the_fermi_level": {"−1.5 to 0 eV": 0.45, "−0.3 to 0 eV": 0.17, "0 to 0.3 eV": 0.22, "0 to 1.5 eV": 0.17}, "shares_at_the_fermi_level_percent": {"Sb 5p": 87, "Sb 5s": 6, "the rest": 7}, "states_at_the_fermi_level_per_eV_per_atom_of_its_element": {"Sb 5s": 0.025, "Sb 5p": 0.34}}, "structure": {"cell": {"a": 6.343, "b": 4.448, "c": 7.824}, "sites": [["Mg", "4c", 0.1779, 0.25, 0.1038], ["Sb", "4c", 0.0909, 0.25, 0.7484]], "relaxed_in": "r²SCAN+rVV10", "starting_structure": "a calculated one from the Alexandria database"}, "ground_state": {"method": "r²SCAN+rVV10", "program": "our DFT code", "energy_above_hull_meV_per_atom": 96, "magnetic_order": "none"}, "notes_on_the_results": {"notes": ["Within 1.5 eV of the Fermi level the density of states, per eV and atom and averaged over about 0.1 eV, is highest (0.71) at −0.90 eV. Within 1.5 eV of the Fermi level it is lowest (0.085) at +0.80 eV.", "The remaining notes are on the crystal's structure and ground state.", "Another structure of this formula, one built by analogy with a form of ZnSb, in space group Pbca, lies 52 meV per atom below the crystal."]}, "run_times": {"this_property": ["Our DFT code, r²SCAN+rVV10 single point with density of states (8 atoms, 240 k-points, 1,485-point k-mesh for the density of states): 12 s on 16 vCPUs (AMD EPYC)."]}}